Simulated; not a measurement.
{"formula": "C17H11N5O2", "space_group": "P-1", "property": "spin–orbit splittings at the band edges", "method": {"name": "r²SCAN with spin–orbit coupling", "program": "dft", "known_error": "In our tests on 11 semiconductors with no atom heavier than tellurium, r²SCAN's split-off energies were typically 5% under the measured ones (in Carrier and Wei, arXiv:cond-mat/0403409), while its gaps are usually too narrow, and its spin splittings have had only one test against measurement (Sakano et al., arXiv:1205.3005)."}, "notes": ["The bands, and so the gap, were made self-consistent with spin–orbit coupling, with no atom moved.", "The crystal has an inversion, which with time reversal keeps every level twofold, so no band's spins are split.", "Coordinates of k are in the reciprocal axes of the conventional cell."], "caution": "The crystal's structure or ground state is in some doubt; see the notes after the results.", "structure": {"cell": {"a": 6.81, "b": 7.52, "c": 14.383, "alpha": 74.25, "beta": 82.62, "gamma": 69.39}, "sites": [["C", "2i", 0.1407, 0.4425, 0.1858], ["C", "2i", 0.1632, 0.7287, 0.056], ["C", "2i", 0.1686, 0.2448, 0.2158], ["C", "2i", 0.1879, 0.5246, 0.0894], ["C", "2i", 0.2403, 0.5532, 0.4712], ["C", "2i", 0.2436, 0.1259, 0.15], ["C", "2i", 0.2431, 0.5361, 0.5701], ["C", "2i", 0.2599, 0.4041, 0.0233], ["C", "2i", 0.2724, 0.3922, 0.4343], ["C", "2i", 0.2744, 0.3545, 0.6333], ["C", "2i", 0.2867, 0.2041, 0.0541], ["C", "2i", 0.2963, 0.213, 0.4983], ["C", "2i", 0.2955, 0.1904, 0.5986], ["C", "2i", 0.2952, 0.9492, 0.7573], ["C", "2i", 0.2996, 0.5009, 0.9267], ["C", "2i", 0.3142, 0.9986, 0.66], ["C", "2i", 0.313, 0.7529, 0.8091], ["H", "2i", 0.0839, 0.5369, 0.2355], ["H", "2i", 0.1073, 0.8222, 0.1062], ["H", "2i", 0.1346, 0.1783, 0.2903], ["H", "2i", 0.2224, 0.663, 0.5967], ["H", "2i", 0.2687, 0.9705, 0.176], ["H", "2i", 0.2802, 0.4091, 0.3571], ["H", "2i", 0.2637, 0.0552, 0.8003], ["H", "2i", 0.2844, 0.3409, 0.7096], ["H", "2i", 0.3132, 0.0872, 0.4712], ["H", "2i", 0.339, 0.1137, 0.0026], ["H", "2i", 0.3408, 0.8847, 0.6223], ["O", "2i", 0.1758, 0.886, 0.4364], ["O", "2i", 0.1993, 0.7535, 0.3173], ["N", "2i", 0.2004, 0.8176, 0.968], ["N", "2i", 0.2037, 0.743, 0.404], ["N", "2i", 0.2675, 0.6985, 0.9062], ["N", "2i", 0.3628, 0.438, 0.8468], ["N", "2i", 0.3709, 0.5949, 0.7741]], "relaxed_in": "r²SCAN+rVV10", "starting_structure": "a measured one from the Crystallography Open Database"}, "values": {"r²SCAN_gap_without_the_coupling_eV": 1.64, "r²SCAN_gap_with_the_coupling_eV": 1.64, "valence_top_at": "near k = (0.49, 0.45, −0.09)", "conduction_bottom_at": "zone-boundary point k = (0.5, 0, 0.5)", "valence_spin_splitting_meV": 0, "valence_spin_splitting_coefficient_α_eV_Å": 0, "conduction_spin_splitting_meV": 0, "conduction_spin_splitting_coefficient_α_eV_Å": 0}, "ground_state": {"method": "r²SCAN+rVV10", "program": "dft", "energy_above_hull_meV_per_atom": 351, "magnetic_order": "none"}, "notes_on_the_results": {"notes": ["Without the coupling, neither edge is a threefold level that lies clear of the other bands, so no split-off energy is given.", "The remaining notes are on the crystal's structure and ground state.", "In our tests on crystals of molecules, so narrow a gap in r²SCAN+rVV10 was typically 25 to 40% narrower than HSE06's, which may itself be too narrow."]}, "run_times": {"this_property": ["r²SCAN single point, 2 runs (70 atoms): 16 s (18 k-points) and 48 s (72 k-points) on 16 vCPUs (Intel Xeon).", "r²SCAN single point with band energies, 3 runs (70 atoms, 18 k-points): from 22 s (bands at 15 k-points) to 78 s (bands at 67 k-points) on 16 vCPUs (Intel Xeon), summing to 2.6 min.", "r²SCAN+SOC single point with band energies (70 atoms, 18 k-points, with a search for the band edges over many further k-points): 54 s on 16 vCPUs (Intel Xeon).", "Together these used 74 vCPU-minutes."]}}